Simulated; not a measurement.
{"formula": "Fe6CN", "space_group": "R-3", "property": "magnetic moments under pressure", "method": {"name": "r²SCAN, from cells of slightly less and more volume with the shape and atoms relaxed, at 0 K", "program": "dft", "known_error": "In our tests of r²SCAN on three strongly magnetic metals, the net moment's fall with pressure was within 12% of the measured one in two of them, but three times too small in YFe₂, and in 29 crystals whose d ln m/d ln V was 1 or more, another meta-GGA found no magnetic order in half, and typically differed by a factor of two in the rest."}, "notes": ["The remaining notes are on the crystal's structure and ground state.", "r²SCAN can give a metal moments that are too large, or that the real one lacks, and can choose the wrong order."], "caution": "Some of these results are doubtful; see the notes after them.", "structure": {"cell": {"a": 4.645, "c": 13.112}, "sites": [["Fe", "18f", 0.0012, 0.3184, 0.7503], ["C", "3a", 0, 0, 0], ["N", "3b", 0, 0, 0.5]], "relaxed_in": "r²SCAN", "starting_structure": "a calculated one from the Alexandria database"}, "values": {"log_moment_slope_with_log_volume": 1.03, "hydrostatic_bulk_modulus_GPa": 172}, "ground_state": {"method": "r²SCAN", "program": "dft", "energy_above_hull_meV_per_atom": 150, "magnetic_order": "ferromagnetic"}, "notes_on_the_results": {"notes": ["With 2% less and more volume (steps of 0.02 in ln V), and the shape and atoms relaxed, in the same magnetic order, the pressure changes by +3.40 and −3.48 GPa, which is a bulk modulus of 172 GPa. Each 1% of volume changes a by 0.30% and c by 0.40%.", "The integral of the spin density's size, which is 2.01 μB per atom, changes by −2.30% when squeezed and by +1.81% when stretched, so d ln m/d ln V is 1.03. The net moment changes by −0.381 and +0.266 μB per formula unit.", "Its elastic constants didn't settle whether the structure is mechanically stable, and these results are for it with its symmetry kept."]}, "run_times": {"this_property": ["r²SCAN relaxation in a fixed cell, 5 runs (8 atoms, 11×11×11 k-mesh, spin-polarised): from 23 s to 35 s (both of those: 3 steps) on 16 vCPUs (AMD EPYC), summing to 2.3 min."]}}